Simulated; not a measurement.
{"formula": "YRuBN", "space_group": "P4/nmm", "property": "relaxed structure and formation energy", "method": {"name": "r²SCAN", "program": "dft", "known_error": "On compounds other than oxides and halides in our tests, it missed measured formation enthalpies by 0.06 eV per atom and volumes by 1.6% on average. Its competing phases and elements may have used any of our builds. Put on one zero, their energies agreed within 0.13 meV per atom in nine of ten, but about one magnetic run in fifty ended in another state."}, "notes": ["A learned potential took the relaxation's first steps, and DFT finished it. No distortion of lower symmetry was looked for, except any that an order of spins or orbitals brings, so the crystal may be unstable against one.", "The hull is built from a list of measured and predicted phases of these elements, in the same method. Most of those were relaxed by a learned potential and then loosely by DFT, which in a few left the potential's cell as it was.", "In our tests the cohesive energies of 22 transition metals missed by 0.4 eV per atom on average, and a compound carries its elements' errors in proportion.", "The states at the Fermi level are averaged over about 0.1 eV.", "Our list of phases has no other structure of this formula, so none was compared."], "structure": {"origin_choice": 2, "cell": {"a": 3.61, "c": 7.735}, "sites": [["Y", "2c", 0.25, 0.25, 0.3393], ["Ru", "2a", 0.75, 0.25, 0], ["B", "2c", 0.25, 0.25, 0.8306], ["N", "2c", 0.25, 0.25, 0.6386]], "relaxed_in": "r²SCAN", "before_relaxation": {"source": "a calculated one from the Alexandria database", "space_group": "P4/nmm", "origin_choice": 2, "cell": {"a": 3.657, "c": 7.694}, "sites": [["Y", "2c", 0.25, 0.25, 0.3373], ["Ru", "2a", 0.75, 0.25, 0], ["B", "2c", 0.25, 0.25, 0.8318], ["N", "2c", 0.25, 0.25, 0.6398]]}}, "values": {"formation_energy_eV_per_atom": -1.113, "energy_above_hull_meV_per_atom": 47, "cohesive_energy_eV_per_atom": 6.46, "band_gap_eV": 0.0, "states_at_fermi_level_per_eV_per_atom": 0.34, "unenhanced_sommerfeld_coefficient_mJ_per_K2_per_mol_of_atoms": 0.79, "density_g_per_cm3": 7.07, "volume_Å3_per_atom": 12.6, "magnetic_order": "none", "dimensions_of_bonding": 3, "is_polar": false, "nearest_neighbours_Å": {"B–N": 1.48, "Ru–B": 2.23, "Y–N": 2.32}, "neighbours": {"Y": "5 N (1 at 2.32 and 4 at 2.56 Å), 4 B at 2.87 Å, 4 Ru at 3.19 Å and 8 Y (4 at 3.56 and 4 at 3.61 Å)", "Ru": "4 B at 2.23 Å, 4 Ru at 2.55 Å and 4 Y at 3.19 Å [RuB₄ tetrahedron]", "B": "1 N at 1.48 Å and 4 Ru at 2.23 Å", "N": "1 B at 1.48 Å and 5 Y (1 at 2.32 and 4 at 2.56 Å)"}, "lowest_mixture_of_other_formulas": [{"formula": "YRu4B4", "space_group": "I4_1/acd", "share_of_atoms": 0.45, "formation_energy_eV_per_atom": -0.531, "structure_is_from": "the Materials Project"}, {"formula": "YN", "space_group": "Fm-3m", "share_of_atoms": 0.4, "formation_energy_eV_per_atom": -1.959, "structure_is_from": "the Materials Project"}, {"formula": "BN", "space_group": "P6_3/mmc", "share_of_atoms": 0.1, "formation_energy_eV_per_atom": -1.379, "structure_is_from": "the Materials Project"}, {"formula": "Ru", "share_of_atoms": 0.05}], "energy_above_that_mixture_meV_per_atom": 47}, "notes_on_the_results": {"notes": ["Through its 5 N, Y shares edges with 8 Y, and corners with 4 Y (Y–N–Y 172°). That count leaves out Ru and B.", "The formation energy is relative to hcp Y (ferromagnetic in r²SCAN, unlike the real metal; the moments lower that metal by about 40 meV per Y atom), hcp Ru, α-rhombohedral B and N₂ molecules.", "No lower state came from starting with parallel or opposed spins. The first, coarse run had moments, which died in the relaxation."]}, "run_times": {"relaxation_and_ground_state": ["The learned potential PET-MAD, first guess at the structure, which DFT may not use (8 atoms): 11 s on 4 vCPUs (AMD EPYC).", "r²SCAN single point, 12 runs: from 6 s (8 atoms, 294 k-points, light settings) to 35 s (16 atoms, 196 k-points, spin-polarised, light settings) on 4 vCPUs (AMD EPYC), summing to 2.7 min.", "r²SCAN single point (16 atoms, 150 k-points, spin-polarised, light settings): 13 s on 16 vCPUs (AMD EPYC).", "r²SCAN relaxation, 2 runs (8 atoms, 384 k-points, spin-polarised, 6 steps): 8 to 11 s each on 16 vCPUs (AMD EPYC).", "r²SCAN single point with band energies (8 atoms, 432 k-points, bands at 205 k-points): 18 s on 4 vCPUs (AMD EPYC).", "Together these used 21 vCPU-minutes."]}}